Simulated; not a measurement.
{"formula": "Ti2Ta2C3", "space_group": "C2/m", "property": "orbital make-up of the electronic states", "method": {"name": "r²SCAN, with Löwdin's projections of the states", "program": "our DFT code", "known_error": "In our tests on 61 crystals, our DFT code and VASP agreed within 0.05 eV on a centre and 1 point on a share nine times in ten, but another choice of orbitals often changes a share by 10 to 60% of itself, and typically moves a centre by 0.1 eV, or by 0.3 for an early metal's d and 0.7 for a metal's p."}, "notes": ["Our DFT code projects the states on free atoms' orbitals, made orthogonal by Löwdin's method, and our own script averages over energy, so counts and shares are approximate.", "A shell's centre is the mean energy of the middle 80% of its filled states, over all its element's atoms, and its marks are the means around their 10% and 90% points. Its count includes its share of the bonds, so a formally empty shell has one too.", "Energies are from the Fermi level, and states are counted down to −17 eV. A shell may have gaps between its marks, so its centre is a mean and needn't be a level. Weight in a distant band can pull a mark far out, and the centre too.", "Densities of states are of both spins, and are converged to about 5%, except beside narrow peaks and in dips. Those at the Fermi level are averaged over about 0.1 eV, so beside a steep edge they take in its tail.", "The rest of the states lies in shells that aren't named, such as most elements' outer s, or in no orbital, as between the atoms. Most metals' empty p shells aren't projected on, so their neighbours' counts and shares take in part of that weight.", "These states are calculated without spin–orbit coupling, which would split Ta 5d."], "structure": {"cell": {"a": 10.37, "b": 3.117, "c": 5.326, "beta": 101.69}, "sites": [["Ti", "4i", 0.1375, 0, 0.3663], ["Ta", "4i", 0.377, 0, 0.1182], ["C", "2a", 0, 0, 0], ["C", "4i", 0.2496, 0, 0.7477]], "relaxed_in": "r²SCAN", "starting_structure": "a calculated one from the Alexandria database"}, "values": {"filled_shells": {"Ti 3d": {"electrons_per_atom": 2.8, "centre_eV": -2.8, "lower_mark_eV": -7.4, "upper_mark_eV": -0.5}, "Ta 5d": {"electrons_per_atom": 3.8, "centre_eV": null, "lower_mark_eV": null, "upper_mark_eV": -1.0}, "C 2p": {"electrons_per_atom": 3.4, "centre_eV": -4.34, "lower_mark_eV": -6.3, "upper_mark_eV": -2.6}}, "states_at_the_fermi_level_per_eV_per_atom": 0.29, "mean_states_per_eV_per_atom_in_ranges_from_the_fermi_level": {"−1.5 to 0 eV": 0.33, "−0.3 to 0 eV": 0.3, "0 to 0.3 eV": 0.34, "0 to 1.5 eV": 0.43}, "shares_at_the_fermi_level_percent": {"Ti 3d": 55, "Ta 5d": 33, "C 2p": 7, "the rest": 4}, "states_at_the_fermi_level_per_eV_per_atom_of_its_element": {"Ti 3d": 0.55, "Ta 5d": 0.33, "C 2p": 0.05}}, "ground_state": {"method": "r²SCAN", "program": "our DFT code", "energy_above_hull_meV_per_atom": 21, "magnetic_order": "none"}, "notes_on_the_results": {"notes": ["Part of Ta 5d lies far down, among the s bands, which pull its lower mark down to −9.9 eV, and can pull its centre too, which comes out at −4.11 eV, so neither is given as a value.", "Within 1.5 eV of the Fermi level the density of states, per eV and atom and averaged over about 0.1 eV, is highest (0.58) at +1.35 eV. Within 1.5 eV of the Fermi level it is lowest (0.28) at −0.05 eV."]}, "run_times": {"this_property": ["Our DFT code, r²SCAN single point with density of states (7 atoms, 1,008 k-points, 6,292-point k-mesh for the density of states): 52 s on 16 vCPUs (AMD EPYC)."]}}